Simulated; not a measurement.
{"series": "The residual resistivity of NiSi (MnP type) with Mo on sites of Ni", "what_changes": "their number", "about": "These values are gathered from the members' own records, and the series may have further members that aren't given here. A pair of members is compared in the methods that have both. The methods disagree on it if two put it in opposite orders, each by more than any stated margin, and it's otherwise too close to tell if one is within that margin. Signs are counted likewise. A percentage is null where the mean size is within the margin. Agreement between methods doesn't show that they're right.", "quantities": [{"quantity": "the residual resistivity, in µΩ·cm", "methods_and_checks": ["The Kubo–Greenwood formula on plane-wave DFT in VASP, with our own extrapolation from an added scattering rate η to none, in three random supercells of about 200 sites, with their atoms at rest after relaxations by a learned potential and then PBEsol. The cells' scatter leaves a value unsure by several per cent or more, in all the methods alike, so close members' order is unsure. We didn't calculate whether a crystal would hold so much disorder. We compared about 680 of our results with about 3 defects for each 100 sites, in PBEsol, with the dilute limit by another method and program, which they needn't match exactly. In hosts with ample carriers, about 530 defects with no spin gave a median of 0.99 times that limit, with four fifths between 0.78 and 1.22 times, and all between 0.3 and 2.5. Another 70 weak scatterers, whose limit is under 5 µΩ·cm, gave 0.8 to 2.3 times, and 34 that were run with spin 0.2 to 1.9. In semimetals and other hosts with few carriers, 46 gave 0.1 to 3.3 times. That leaves out the cases that we call unresolved and ten whose guests lay in another place, and no larger amount was compared. The functionals share these errors, so their spread is no bound on them. This method narrowly passed its lab check on crystals. r²SCAN (or PBEsol, for three with moments) was off by a factor of 1.32 on average, where our limit for passing is 1.35, against the measured residual resistivities of 21 crystals with 2 to 26% of vacancies or solutes. It gave 0.6 to 1.3 times the measured value, but 3.5 times for one nitride whose perfect crystal is unstable. It put in the right order all ten pairs that differ only in amount, and whose measured values differ by over 20%. None had interstitials or exchanged atoms, and none was of NiAl, TiN, Ru, Mo, Rh or Ir."], "members": [{"member": "3.1 for each 100 of all its sites, which is 6% of its Ni sites", "note": "A cell changed its shape by 3%, which a film's surroundings might not allow.", "r²SCAN": 74.6, "PBEsol": 76.9, "LDA": 77.0}, {"member": "6.2 for each 100 of all its sites, which is 12% of its Ni sites", "note": "A cell changed its shape by 6%, which a film's surroundings might not allow.", "r²SCAN": 160.0, "PBEsol": 160.0, "LDA": 159.0}, {"member": "12.0 for each 100 of all its sites, which is 24% of its Ni sites", "note": "A cell changed its shape by 9%, which a film's surroundings might not allow. So it may no longer have the named structure.", "r²SCAN": 214.0, "PBEsol": 208.0, "LDA": 206.0}], "agreement": {"margin": 2.0, "all methods": {"on_each_member's_sign": {"agree": 3, "disagree": 0}, "on_each_pair's_order": {"agree": 3, "disagree": 0}}, "PBEsol against r²SCAN": {"on_each_member's_sign": {"agree": 3, "disagree": 0}, "on_each_pair's_order": {"agree": 3, "disagree": 0}, "mean_difference": -1.23, "mean_absolute_difference_as_percent_of_the_mean_size": 1.9, "mean_absolute_difference_in_changes_between_members_as_percent_of_their_mean_size": 6.0}, "LDA against r²SCAN": {"on_each_member's_sign": {"agree": 3, "disagree": 0}, "on_each_pair's_order": {"agree": 3, "disagree": 0}, "mean_difference": -2.2, "mean_absolute_difference_as_percent_of_the_mean_size": 2.5, "mean_absolute_difference_in_changes_between_members_as_percent_of_their_mean_size": 7.5}}}]}